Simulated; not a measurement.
{"formula": "BaTeF6", "space_group": "Fdd2", "property": "effective masses", "method": {"name": "r²SCAN without spin–orbit coupling or phonons, as the bare bands' conductivity masses, averaged over each edge's carriers at 300 K", "program": "The DFT code and BoltzTraP2 26.3.1"}, "notes": ["A carrier's mass is the harmonic mean over directions.", "The distance to the next band is the least at one k-point, among the states within 0.1 eV of the edge.", "Spin–orbit coupling on its heavy atoms can change the masses markedly.", "Spin–orbit coupling splits a degenerate valence top, and can make the holes' density-of-states mass lighter.", "Values are capped at 50 mₑ. A heavier mass is only rough, and the interpolation's noise can make it far too light.", "Coordinates of k are in the reciprocal axes of the conventional cell.", "The remaining notes are on the crystal's structure and ground state.", "The gap of a halide in r²SCAN is typically 25 to 35% too narrow, by our tests.", "With spin–orbit coupling a gap in r²SCAN is usually too narrow, so it needn't be nearer the real one than the gap without."], "caution": "Some of these results are doubtful; see the notes after them.", "structure": {"cell": {"a": 15.105, "b": 15.254, "c": 8.956}, "sites": [["Ba", "16b", 0.0766, 0.116, 0], ["Te", "16b", 0.1061, 0.1433, 0.5613], ["F", "16b", 0.0053, 0.1584, 0.7067], ["F", "16b", 0.0186, 0.3932, 0.7512], ["F", "16b", 0.0848, 0.2657, 0.4949], ["F", "16b", 0.0831, 0.4482, 0.4594], ["F", "16b", 0.0901, 0.4572, 0.9697], ["F", "16b", 0.1096, 0.2992, 0.9553]], "relaxed_in": "r²SCAN", "starting_structure": "a measured one from the Crystallography Open Database"}, "values": {"electron_mass_mₑ": 4.8, "electron_masses_by_direction_mₑ": {"along a": 4.0, "along b": 4.1, "along c": 7.5}, "electron_density_of_states_mass_mₑ": 5.4, "effective_density_of_conduction_states_at_300_K_per_cm3": 3.1e+20, "conduction_bottom_at": "Γ", "distance_to_the_next_conduction_band_eV": 0.03, "hole_mass_mₑ": 12, "hole_masses_by_direction_mₑ": {"along b": 6.1, "along c": 14, "along a": "over 50"}, "hole_density_of_states_mass_mₑ": 13, "effective_density_of_valence_states_at_300_K_per_cm3": 1.2e+21, "valence_top_at": "zone-boundary point k = (0, 1, 0)", "distance_to_the_next_valence_band_eV": 0.0}, "ground_state": {"method": "r²SCAN", "program": "dft", "energy_above_hull_meV_per_atom": 0, "magnetic_order": "none"}, "notes_on_the_results": {"notes": ["Holes, whose edge lies at the zone-boundary point k = (0, 1, 0): 6.11 mₑ along b, 14.4 along c and 52 along a, with a harmonic mean of 11.9. Their density-of-states mass, with all bands and valleys, is 12.9 mₑ. Two bands meet at the edge.", "With spin–orbit coupling the conduction bottom is at a point near k = (0.02, 0.48, 0.02), so the electrons' masses may differ from these.", "The remaining notes are on the crystal's structure and ground state.", "The ground state's band edges weren't searched for again with spin–orbit coupling, so its gap with that may be too wide."], "on_the_method": {"known_error": "We have no test on bands as narrow as its electrons' and holes', whose masses depend strongly on the functional, and whose real carriers often hop as small polarons."}}, "run_times": {"this_property": ["r²SCAN single point with band energies, 5 runs (32 atoms, 3×3×3 k-mesh): from 18 s (bands at 24 k-points) to 2.1 min (bands at 320 k-points) on 16 vCPUs (AMD EPYC), summing to 6.4 min.", "r²SCAN single point with band energies (32 atoms, 3×3×3 k-mesh, bands at 1 k-point): 25 s on 4 vCPUs (AMD EPYC).", "BoltzTraP2, band interpolation and Boltzmann transport (32 atoms, 15 bands, 314 irreducible k-points): 6 s on 4 vCPUs (AMD EPYC).", "Together these used 1.7 vCPU-hours."]}}